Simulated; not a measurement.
{"series": "Core levels of the products of the adsorption of the carboxylic acids, RCOOH, on bare NiSi(010), in the setting Pnma, whose b is the shortest axis", "what_changes": "the group R", "about": "These values are gathered from the members' own records, and the series may have further members that aren't given here. A pair of members is compared in the methods that have both. The methods disagree on it if two put it in opposite orders, each by more than any stated margin, and it's otherwise too close to tell if one is within that margin. Signs are counted likewise. A percentage is null where the mean size is within the margin. Agreement between methods doesn't show that they're right.", "quantities": [{"quantity": "O 1s binding energy from the Fermi level, in eV", "methods_and_checks": ["Plane-wave PAW DFT in VASP 6.6.1, as the difference of total energies with and without a core hole, corrected on a surface for the hole's periodic images. Each functional takes the same structure, which r²SCAN+rVV10 in our DFT code relaxed, mostly from a learned potential's proposal. Each element's binding energies are tied to one measured line, so the functionals' agreement on their size shows little, and it's their changes between members that test them. The runs have a frozen core, and on our test molecules r²SCAN's 2p shifts of Al, Si, P and S were on average 6 to 7% larger than all-electron PySCF's, by up to 0.6 eV, and some metals' were off by as large a share or more. A small shift whose initial- and final-state parts nearly cancel can be off by a larger one. A member with unlike atoms of an element gives the sort that its note names. Unless the quantity names an element, that atom can be of another element from one member to the next, as the one that binds comes first. Outside metals each face has its own zero, its vacuum level, so a change of binding energy between faces includes that of their potentials, and spectra wouldn't show it as it stands. Members can differ in their site and coverage, and their own records have the known errors."], "members": [{"member": "AcOH", "note": "1s of O in C2H3O, bonded to C, and to Si of the surface; its sort is unchecked against measurements", "r²SCAN": 531.29, "RPBE": 531.28, "PBEsol": 531.45}, {"member": "EtCOOH", "note": "1s of O in C3H5O, bonded to C, and to Si of the surface; its sort is unchecked against measurements", "r²SCAN": 531.39, "RPBE": 531.38, "PBEsol": 531.57}, {"member": "CF3COOH", "note": "1s of O in C2F3O, bonded to C, and to Si of the surface; its sort is unchecked against measurements", "r²SCAN": 531.3, "RPBE": 531.28, "PBEsol": 531.46}], "agreement": {"margin": 0.1, "all methods": {"on_each_member's_sign": {"agree": 3, "disagree": 0}, "on_each_pair's_order": {"agree": 0, "disagree": 0, "too_close_to_tell": 3}}, "RPBE against r²SCAN": {"on_each_member's_sign": {"agree": 3, "disagree": 0}, "on_each_pair's_order": {"agree": 0, "disagree": 0, "too_close_to_tell": 3}, "mean_difference": -0.0133, "mean_absolute_difference_as_percent_of_the_mean_size": 0.0, "mean_absolute_difference_in_changes_between_members_as_percent_of_their_mean_size": null}, "PBEsol against r²SCAN": {"on_each_member's_sign": {"agree": 3, "disagree": 0}, "on_each_pair's_order": {"agree": 0, "disagree": 0, "too_close_to_tell": 3}, "mean_difference": 0.167, "mean_absolute_difference_as_percent_of_the_mean_size": 0.0, "mean_absolute_difference_in_changes_between_members_as_percent_of_their_mean_size": null}}}, {"quantity": "shift of the named atom's line from the free molecule's, in eV", "methods_and_checks": ["Plane-wave PAW DFT in VASP 6.6.1, as the difference of total energies with and without a core hole, corrected on a surface for the hole's periodic images. Each functional takes the same structure, which r²SCAN+rVV10 in our DFT code relaxed, mostly from a learned potential's proposal. Each element's binding energies are tied to one measured line, so the functionals' agreement on their size shows little, and it's their changes between members that test them. The runs have a frozen core, and on our test molecules r²SCAN's 2p shifts of Al, Si, P and S were on average 6 to 7% larger than all-electron PySCF's, by up to 0.6 eV, and some metals' were off by as large a share or more. A small shift whose initial- and final-state parts nearly cancel can be off by a larger one. A member with unlike atoms of an element gives the sort that its note names. Unless the quantity names an element, that atom can be of another element from one member to the next, as the one that binds comes first. Outside metals each face has its own zero, its vacuum level, so a change of binding energy between faces includes that of their potentials, and spectra wouldn't show it as it stands. Members can differ in their site and coverage, and their own records have the known errors."], "members": [{"member": "AcOH", "note": "1s of O in C2H3O, bonded to C, and to Si of the surface; counted from free AcOH's O bonded to C; its sort is unchecked against measurements", "RPBE": -2.27, "PBEsol": -2.08}, {"member": "EtCOOH", "note": "1s of O in C3H5O, bonded to C, and to Si of the surface; counted from free EtCOOH's O bonded to C; its sort is unchecked against measurements", "RPBE": -2.04, "PBEsol": -1.83}, {"member": "CF3COOH", "note": "1s of O in C2F3O, bonded to C, and to Si of the surface; counted from free CF3COOH's O bonded to C; its sort is unchecked against measurements", "RPBE": -3.46, "PBEsol": -3.29}]}, {"quantity": "C 1s binding energy from the Fermi level, in eV", "methods_and_checks": ["Plane-wave PAW DFT in VASP 6.6.1, as the difference of total energies with and without a core hole, corrected on a surface for the hole's periodic images. Each functional takes the same structure, which r²SCAN+rVV10 in our DFT code relaxed, mostly from a learned potential's proposal. Each element's binding energies are tied to one measured line, so the functionals' agreement on their size shows little, and it's their changes between members that test them. The runs have a frozen core, and on our test molecules r²SCAN's 2p shifts of Al, Si, P and S were on average 6 to 7% larger than all-electron PySCF's, by up to 0.6 eV, and some metals' were off by as large a share or more. A small shift whose initial- and final-state parts nearly cancel can be off by a larger one. A member with unlike atoms of an element gives the sort that its note names. Unless the quantity names an element, that atom can be of another element from one member to the next, as the one that binds comes first. Outside metals each face has its own zero, its vacuum level, so a change of binding energy between faces includes that of their potentials, and spectra wouldn't show it as it stands. Members can differ in their site and coverage, and their own records have the known errors."], "members": [{"member": "AcOH", "note": "1s of C in C2H3O, bonded to O and C, and to Si and Ni of the surface; its sort is unchecked against measurements", "r²SCAN": 284.34, "RPBE": 284.37, "PBEsol": 284.58}, {"member": "EtCOOH", "note": "1s of C in C3H5O, bonded to O and C, and to Si and Ni of the surface; its sort is unchecked against measurements", "r²SCAN": 284.23, "RPBE": 284.28, "PBEsol": 284.48}, {"member": "CF3COOH", "note": "1s of C in C2F3O, bonded to O and C, and to Si and Ni of the surface; its sort is unchecked against measurements", "r²SCAN": 284.41, "RPBE": 284.44, "PBEsol": 284.64}], "agreement": {"margin": 0.1, "all methods": {"on_each_member's_sign": {"agree": 3, "disagree": 0}, "on_each_pair's_order": {"agree": 1, "disagree": 0, "too_close_to_tell": 2}}, "RPBE against r²SCAN": {"on_each_member's_sign": {"agree": 3, "disagree": 0}, "on_each_pair's_order": {"agree": 1, "disagree": 0, "too_close_to_tell": 2}, "mean_difference": 0.0367, "mean_absolute_difference_as_percent_of_the_mean_size": 0.0, "mean_absolute_difference_in_changes_between_members_as_percent_of_their_mean_size": 11.1}, "PBEsol against r²SCAN": {"on_each_member's_sign": {"agree": 3, "disagree": 0}, "on_each_pair's_order": {"agree": 1, "disagree": 0, "too_close_to_tell": 2}, "mean_difference": 0.24, "mean_absolute_difference_as_percent_of_the_mean_size": 0.1, "mean_absolute_difference_in_changes_between_members_as_percent_of_their_mean_size": 11.1}}}, {"quantity": "shift from the substrate's own line, of a surface atom that the species has changed, in eV", "methods_and_checks": ["Plane-wave PAW DFT in VASP 6.6.1, as the difference of total energies with and without a core hole, corrected on a surface for the hole's periodic images. Each functional takes the same structure, which r²SCAN+rVV10 in our DFT code relaxed, mostly from a learned potential's proposal. Each element's binding energies are tied to one measured line, so the functionals' agreement on their size shows little, and it's their changes between members that test them. The runs have a frozen core, and on our test molecules r²SCAN's 2p shifts of Al, Si, P and S were on average 6 to 7% larger than all-electron PySCF's, by up to 0.6 eV, and some metals' were off by as large a share or more. A small shift whose initial- and final-state parts nearly cancel can be off by a larger one. A member with unlike atoms of an element gives the sort that its note names. Unless the quantity names an element, that atom can be of another element from one member to the next, as the one that binds comes first. Outside metals each face has its own zero, its vacuum level, so a change of binding energy between faces includes that of their potentials, and spectra wouldn't show it as it stands. Members can differ in their site and coverage, and their own records have the known errors."], "members": [{"member": "AcOH", "note": "2p3/2 of surface Ni bonded to 4 Si, and to C of the species; its sort is unchecked against measurements", "r²SCAN": -0.78, "RPBE": -0.76, "PBEsol": -0.75}, {"member": "EtCOOH", "note": "2p3/2 of surface Ni bonded to 4 Si, and to C of the species; its sort is unchecked against measurements", "r²SCAN": -0.75, "RPBE": -0.72, "PBEsol": -0.72}, {"member": "CF3COOH", "note": "2p3/2 of surface Ni bonded to 4 Si, and to C of the species; its sort is unchecked against measurements", "r²SCAN": -0.7, "RPBE": -0.68, "PBEsol": -0.67}], "agreement": {"margin": 0.1, "all methods": {"on_each_member's_sign": {"agree": 3, "disagree": 0}, "on_each_pair's_order": {"agree": 0, "disagree": 0, "too_close_to_tell": 3}}, "RPBE against r²SCAN": {"on_each_member's_sign": {"agree": 3, "disagree": 0}, "on_each_pair's_order": {"agree": 0, "disagree": 0, "too_close_to_tell": 3}, "mean_difference": 0.0233, "mean_absolute_difference_as_percent_of_the_mean_size": 3.1, "mean_absolute_difference_in_changes_between_members_as_percent_of_their_mean_size": null}, "PBEsol against r²SCAN": {"on_each_member's_sign": {"agree": 3, "disagree": 0}, "on_each_pair's_order": {"agree": 0, "disagree": 0, "too_close_to_tell": 3}, "mean_difference": 0.03, "mean_absolute_difference_as_percent_of_the_mean_size": 4.0, "mean_absolute_difference_in_changes_between_members_as_percent_of_their_mean_size": null}}}]}